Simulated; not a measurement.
{"series": "Exchange of hydroxide, oxide or water for HF, to give W(VI) with n × fluoride, at a net charge of −2", "what_changes": "the number of ligands, n", "about": "These values are gathered from the members' own records, and the series may have further members that aren't given here. A pair of members is compared in the methods that have both. The methods disagree on it if two put it in opposite orders, each by more than any stated margin, and it's otherwise too close to tell if one is within that margin. Signs are counted likewise. A percentage is null where the mean size is within the margin. Agreement between methods doesn't show that they're right.", "quantities": [{"quantity": "log₁₀ K of exchange, with 12 outer waters", "methods_and_checks": ["Single points in def2-TZVPD and SMD water, with any CCSD(T) in a local approximation (DLPNO) and near its basis limit, on B3LYP-D4's structures and vibrations of the lowest forms that a learned potential proposed, at 25 °C. Any CCSD(T) has ωB97M-V's outer waters. All methods share their arrangements, which scatter by about 6 kJ/mol a solute, so small differences between members may be chance. We found too few measured constants of this sort to check it. As a rough guide, this is the check of our binding constants. Against 553 binding constants that were measured, or follow from measured constants, ωB97M-V's values with 12 outer waters were 2.5 powers of ten off on average (50% of their mean size), with a mean error of +1.8.", "The local approximation can err more for a metal's oxo ions than for other species. On seven such reactions it was within 0.04 eV of canonical CCSD(T) for four, and off by 1.0, 2.2 and 2.3 powers of ten for the rest, the last being for HMnO₄'s pKa with no outer waters, which it puts at −2.0 against the canonical −4.3 (about 50% off)."], "members": [{"member": "n = 1", "note": "[WO₄]²⁻ + HF ⇌ [WO₃F(OH)]²⁻.", "ωB97M-V": 1.3, "PBE0-D3(BJ)": -1.8, "r²SCAN-D4": -0.4, "CCSD(T)": -0.3}, {"member": "n = 2", "note": "[WO₃F(OH)]²⁻ + HF ⇌ [WO₂F₂(OH)₂]²⁻. Its record lists a doubt.", "ωB97M-V": 7.2, "PBE0-D3(BJ)": 3.6, "r²SCAN-D4": 4.9, "CCSD(T)": 5.0}, {"member": "n = 3", "note": "[WO₂F₂(OH)₂]²⁻ + HF ⇌ [WO₂F₃(OH)]²⁻ + H₂O. Its record lists a doubt.", "ωB97M-V": 2.4, "PBE0-D3(BJ)": 3.3, "r²SCAN-D4": 1.8, "CCSD(T)": 1.8}, {"member": "n = 4", "note": "[WO₂F₃(OH)]²⁻ + HF ⇌ [WO₂F₄]²⁻ + H₂O.", "ωB97M-V": 5.7, "PBE0-D3(BJ)": 3.6, "r²SCAN-D4": 3.9, "CCSD(T)": 5.3}, {"member": "n = 5", "note": "[WO₂F₄]²⁻ + HF ⇌ [WOF₅(OH)]²⁻.", "ωB97M-V": -8.6, "PBE0-D3(BJ)": -12.1, "r²SCAN-D4": -8.9}, {"member": "n = 6", "note": "[WOF₅(OH)]²⁻ + HF ⇌ [WOF₆]²⁻ + H₂O.", "ωB97M-V": 3.6, "PBE0-D3(BJ)": 3.1, "r²SCAN-D4": 1.5, "CCSD(T)": 2.9}, {"member": "n = 7", "note": "[WOF₆]²⁻ + HF ⇌ [WF₇(OH)]²⁻.", "ωB97M-V": -14.5, "PBE0-D3(BJ)": -16.1, "r²SCAN-D4": -13.1}]}, {"quantity": "log₁₀ K of exchange, with no outer waters", "methods_and_checks": ["Single points in def2-TZVPD and SMD water, with any CCSD(T) in a local approximation (DLPNO) and near its basis limit, on B3LYP-D4's structures and vibrations of the lowest forms that a learned potential proposed, at 25 °C. Each species' form was chosen by ωB97M-V, allowing for outer waters, and so needn't be its lowest without them, or in another method. We found too few measured constants of this sort to check it. As a rough guide, this is the check of our binding constants. Against 553 binding constants that were measured, or follow from measured constants, ωB97M-V's values with no outer waters were 9.3 powers of ten off on average (185% of their mean size), with a mean error of +9.3.", "The local approximation can err more for a metal's oxo ions than for other species. On seven such reactions it was within 0.04 eV of canonical CCSD(T) for four, and off by 1.0, 2.2 and 2.3 powers of ten for the rest, the last being for HMnO₄'s pKa with no outer waters, which it puts at −2.0 against the canonical −4.3 (about 50% off)."], "members": [{"member": "n = 1", "note": "[WO₄]²⁻ + HF ⇌ [WO₃F(OH)]²⁻.", "ωB97M-V": 4.7, "PBE0-D3(BJ)": 3.6, "r²SCAN-D4": 5.5, "LC-ωPBE-D3(BJ)": 4.6, "CCSD(T)": 3.1}, {"member": "n = 2", "note": "[WO₃F(OH)]²⁻ + HF ⇌ [WO₂F₂(OH)₂]²⁻. Its record lists a doubt.", "ωB97M-V": 8.8, "PBE0-D3(BJ)": 7.1, "r²SCAN-D4": 8.9, "LC-ωPBE-D3(BJ)": 8.9, "CCSD(T)": 6.6}, {"member": "n = 3", "note": "[WO₂F₂(OH)₂]²⁻ + HF ⇌ [WO₂F₃(OH)]²⁻ + H₂O. Its record lists a doubt.", "ωB97M-V": 9.0, "PBE0-D3(BJ)": 8.8, "r²SCAN-D4": 9.3, "LC-ωPBE-D3(BJ)": 9.4, "CCSD(T)": 8.4}, {"member": "n = 4", "note": "[WO₂F₃(OH)]²⁻ + HF ⇌ [WO₂F₄]²⁻ + H₂O.", "ωB97M-V": 8.1, "PBE0-D3(BJ)": 7.8, "r²SCAN-D4": 8.5, "LC-ωPBE-D3(BJ)": 8.4, "CCSD(T)": 7.7}, {"member": "n = 5", "note": "[WO₂F₄]²⁻ + HF ⇌ [WOF₅(OH)]²⁻.", "ωB97M-V": -6.3, "PBE0-D3(BJ)": -7.6, "r²SCAN-D4": -4.7, "LC-ωPBE-D3(BJ)": -7.3}, {"member": "n = 6", "note": "[WOF₅(OH)]²⁻ + HF ⇌ [WOF₆]²⁻ + H₂O.", "ωB97M-V": 7.5, "PBE0-D3(BJ)": 7.1, "r²SCAN-D4": 7.8, "LC-ωPBE-D3(BJ)": 7.9, "CCSD(T)": 6.8}, {"member": "n = 7", "note": "[WOF₆]²⁻ + HF ⇌ [WF₇(OH)]²⁻.", "ωB97M-V": -15.8, "PBE0-D3(BJ)": -16.6, "r²SCAN-D4": -13.0, "LC-ωPBE-D3(BJ)": -17.0}]}, {"quantity": "the product's shortest bond from the centre to that ligand, in Å", "methods_and_checks": ["B3LYP-D4 in C-PCM water, with no outer waters. Each species' form was chosen by ωB97M-V, allowing for outer waters, and so needn't be its lowest without them, or in another method."], "members": [{"member": "n = 1", "note": "In [WO₃F(OH)]²⁻.", "B3LYP-D4": 2.105}, {"member": "n = 2", "note": "In [WO₂F₂(OH)₂]²⁻.", "B3LYP-D4": 2.076}, {"member": "n = 3", "note": "In [WO₂F₃(OH)]²⁻.", "B3LYP-D4": 1.974}, {"member": "n = 4", "note": "In [WO₂F₄]²⁻.", "B3LYP-D4": 1.947}, {"member": "n = 5", "note": "In [WOF₅(OH)]²⁻.", "B3LYP-D4": 1.978}, {"member": "n = 6", "note": "In [WOF₆]²⁻.", "B3LYP-D4": 1.976}, {"member": "n = 7", "note": "In [WF₇(OH)]²⁻.", "B3LYP-D4": 1.943}]}]}